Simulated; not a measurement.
{"formula": "Rb6H2ICl3", "space_group": "C2/m", "property": "Bader charges", "method": {"name": "r²SCAN+rVV10, with Bader's analysis of the density", "program": "our DFT code", "known_error": "In our tests on over 100 crystals, our DFT code's and VASP's mean charges of an element differed by 0.01 e in the median, and by about 0.3 e at most, in perchlorates, where our DFT code's match a calculation with all the electrons."}, "notes": ["A Bader charge is not an oxidation state: in a salt it's usually smaller, and in an alloy it also counts how the atoms share the space.", "Our own script averages the atoms' charges, and gives any maximum of the density on a bond between two like atoms of a non-metal or metalloid to those atoms.", "The values leave out spin–orbit coupling.", "The remaining notes are on the crystal's structure and ground state.", "The gap in r²SCAN+rVV10 is typically 20 to 30% too narrow, by our tests."], "structure": {"cell": {"a": 20.168, "b": 4.656, "c": 9.337, "beta": 103.39}, "sites": [["Rb", "4i", 0.1712, 0, 0.5752], ["Rb", "4i", 0.1763, 0, 0.099], ["Rb", "4i", 0.491, 0, 0.7221], ["H", "4i", 0.3273, 0, 0.6566], ["I", "2a", 0, 0, 0], ["Cl", "2c", 0, 0, 0.5], ["Cl", "4i", 0.3385, 0, 0.172]], "relaxed_in": "r²SCAN+rVV10", "starting_structure": "a calculated one from the Alexandria database"}, "values": {"mean_charges_e": {"Rb": 0.82, "H": -0.79, "I": -0.79, "Cl": -0.86}, "mean_basin_volumes_Å3": {"Rb": 31.1, "H": 27.6, "I": 56.4, "Cl": 40.5}}, "ground_state": {"method": "r²SCAN+rVV10", "program": "our DFT code", "energy_above_hull_meV_per_atom": 45, "magnetic_order": "none"}, "run_times": {"this_property": ["Our DFT code, r²SCAN+rVV10 single point with Bader charges (12 atoms, 96 k-points): 21 s on 16 vCPUs (Intel Xeon)."]}}